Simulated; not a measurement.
{"subject": "Diffusion of one W adatom on Al(111) with Zr in a quarter of its top layer", "series": ["Adatoms on Al(111) with Zr in a quarter of its top layer, in which the adatom changes", "W adatoms on Al(111), with a solute in a quarter of its top layer, in which the solute changes"], "substrate": "The cell has Al₆₀Zr₄ and one adatom, in 11.28 × 11.28 Å at 60°, and is 22.4 Å high. It was cut from the fcc crystal (a = 3.990 Å in r²SCAN+rVV10), with close-packed rows along x, and its lowest 32 atoms are held. The added element's arrangement is a chosen model, p(2×2), and wasn't compared with others, such as mixed, clustered or misfitted ones. The clean slab was relaxed in each semilocal method, also from one random shake, which found nothing lower by over 0.02 eV. No other reconstruction was tried, whatever the real face does.", "method": {"r²SCAN+rVV10": "Plane-wave PAW in the DFT code, with a cutoff of 450 eV (the middle of a smooth one), 3 × 3 k-points centred on Γ, Gaussian smearing of 0.15 eV extrapolated to zero, and a dipole correction. Spin is collinear, with a free moment. Each site and saddle is converged to 0.03 eV/Å on DFT's own forces, and each saddle's DFT curvature along its path is negative or nearly zero, unless a doubt says otherwise. Forces had an SCF tolerance of 1e-6 eV an atom, which is looser than the default. Each energy had the default, and the program's search for lower electronic states.", "PBEsol": "Converged in the same way at its own lattice constant (+0.6%), with a cutoff of 420 eV. r²SCAN+rVV10's points didn't give its barriers, so it had a search of its own, from those paths.", "RPBE": "Converged in the same way at its own lattice constant (+1.9%), with a cutoff of 420 eV. r²SCAN+rVV10's points didn't give its barriers, so it had a search of its own, from those paths.", "search": "The learned potential PET-MAD-S v1.6.0 and then PET-OMAD-S v1.0.0, corrected to this case's 108 r²SCAN+rVV10 points, proposed the structures. From 9 unlike places it found 4 sites and traced 6 paths between sites, and 5 exchanges with one surface atom, of which DFT followed the lowest if it came within about 0.6 eV of the hops. Every energy here is DFT's, but which sites a saddle joins, and the stability of each point in other directions, rest on that corrected potential.", "left_out": "The energies have no zero-point or thermal part, and no spin–orbit coupling. The cell is neutral, and the surface has no defects but those named."}, "known_errors": ["No measurement on a strained, capped, alloyed or partly covered metal was compared. Against 87 measured barriers on flat faces, mostly of metals, r²SCAN+rVV10's median error is 26% (0.08 eV), more often too high than too low, which misses our mark of 20%. Between cases that share an adatom or a substrate and differ by over 0.1 eV, it has the right order in 169 of 186 pairs, with a mean error of 47% of the mean difference. The measurements have errors too, and those of different laboratories sometimes differ severalfold. On the 67 that all three have, the median errors are 25% in r²SCAN+rVV10, 26% in PBEsol and 19% in RPBE.", "Against 26 measured adsorption energies of metal atoms, nearly all on metals, r²SCAN+rVV10's median error is 26% (0.53 eV; always guessing the measured median gives 15%), and it binds too strongly in 21. That misses our mark of 10%.", "A harder search from other starts, begun on another potential, was made for 24 random cases of this sort. It changed none of 31 barriers by over 0.03 eV, and 2 more had a value in only one of the searches. Rearranged structures are only met by chance, and it met one over 0.1 eV below the usual search's lowest in 1 of those cases. In one its lowest site was 1.6 eV (20%) higher.", "In 15 random cases on flat metals, two more layers with a finer k-mesh and more vacuum changed barriers by a mean of 0.01 eV (2% of their mean size) and at most 0.03 eV, and adsorption energies by a mean of 0.04 eV (1% or less of their mean size) and at most 0.14 eV. In 1 case the larger cell gave no barrier. In one more the two cells' lowest sites were unlike structures, 2.8 eV apart.", "In 11 random cases on flat metals, a wider cell changed barriers by a mean of 0.01 eV (3% of their mean size) and at most 0.07 eV, and adsorption energies by a mean of 0.04 eV (1% of their mean size) and at most 0.11 eV. In one more the two cells' lowest sites were unlike structures, 1.1 eV apart."], "meanings": "An adsorption energy is from the clean slab and the free atom, and is negative where the atom binds. A barrier for hopping is the highest saddle on the lowest route that was found from the adatom's lowest site to a copy of it, less that site's energy. A structure counts as rearranged, and not as a site, if an atom of the slab has left its place, or if the adatom lies over 2 Å below where it would touch the slab from above (by covalent radii). In an exchange the adatom takes a surface atom's place, and that atom becomes the adatom. Its barrier also counts from the lowest site.", "doubts": ["Some of these results are doubtful; see the notes after them."], "energies_eV": {"adsorption energy": {"r²SCAN+rVV10": -3.38, "PBEsol": -4.365, "RPBE": -3.268}, "energy after an exchange, from the adatom's lowest site": {"r²SCAN+rVV10": -2.935}}, "not_found": ["r²SCAN+rVV10 has no barrier for hopping in the easiest direction, as it didn't converge on a saddle at the top of the path.", "The barrier for hopping in the easiest direction isn't given in PBEsol, as PBEsol's lowest route runs below the site from which it starts, by 0.37 eV on the corrected potential, so the atom may be trapped on the way. That route's top lies 0.19 eV above the site.", "The barrier for hopping in the easiest direction isn't given in RPBE, as RPBE's lowest route runs below the site from which it starts, by 0.19 eV on the corrected potential, so the atom may be trapped on the way. That route's top lies 0.18 eV above the site.", "The barrier for exchange with a surface atom isn't given in PBEsol and RPBE. Its saddle lies 0.16 and 0.13 eV above the lowest site, but it begins at another site, and in PBEsol the lowest way to there that was traced takes about 0.17 eV.", "The adsorption energy in the rearranged structure isn't given in r²SCAN+rVV10, as a structure that it uses has a whole endless row of the surface slid along, which only so small a cell allows."], "agreement_between_methods": ["The adsorption energy spans 1.097 eV among these 3 methods, or 30% of their mean size.", "They agree on the sign of each energy that more than one of them gives."], "rates_per_second": {"about": "At 25, 100, 250 and 400 °C, for crossing one copy of that saddle from the site that its barrier counts from, by transition-state theory with no tunnelling or recrossing. The prefactors haven't been checked against measurements, and an error of 0.1 eV in a barrier changes a rate 49-fold at 25 °C and 5.6-fold at 400 °C.", "exchange with a surface atom": {"prefactor": "6.2e12, 7.8e12, 1.1e13, 1.4e13 (assumed to be kT/h, so these rates may be tenfold off or more)", "note": "The barrier is under 3 kT from 100 °C in r²SCAN+rVV10. The motion is then no longer by separate hops, and the rate is only a scale.", "r²SCAN+rVV10": "2.6e11, 6.1e11, 1.8e12, 3.4e12"}}, "routes_in_r²SCAN+rVV10": {"barrier for exchange with a surface atom": "On the corrected potential the Al atom that is pushed out ends 0.9 Å from where the adatom was."}, "sites_and_saddles_in_r²SCAN+rVV10": {"lowest site": {"nearest_neighbours_A": "1 Al at 2.38, 1 Al at 2.67, 1 Zr at 2.73", "height_over_the_clean_slab's_outermost_atom_A": 1.45, "most_displaced_atom_of_the_slab": "Al, by 0.83 Å", "adatom's_Hirshfeld_moment_muB": 1.28, "cell's_moment_muB": 1.45, "change_in_the_work_function_eV": -0.07, "atoms_around_the_adatom_A": "W 0.00 0.00 0.00; Al -0.61 0.26 -2.28; Al 0.88 -2.34 -0.92; Zr 2.17 0.06 -1.66; Al 0.80 2.47 -0.99; Al -1.81 -2.21 -1.09; Al -1.91 2.53 -1.28; Zr -3.32 0.09 -1.72"}, "saddle of the exchange": {"nearest_neighbours_A": "2 Al at 2.45, 1 Al at 2.55, 1 Zr at 2.98", "height_over_the_clean_slab's_outermost_atom_A": 1.27, "most_displaced_atom_of_the_slab": "Al, by 0.52 Å", "adatom's_Bader_charge_e": -1.91, "adatom's_Hirshfeld_moment_muB": 1.6, "cell's_moment_muB": 1.8, "change_in_the_work_function_eV": -0.16, "adatom's_rough_share_of_the_motion_along_the_path": 0.18, "atoms_around_the_adatom_A": "W 0.00 0.00 0.00; Al 1.77 0.48 -1.63; Al -1.77 0.47 -1.62; Al -0.01 -2.21 -1.26; Zr 0.00 2.60 -1.46; Al -0.01 -0.47 -3.62; Zr 2.81 -2.08 -1.54; Zr -2.82 -2.08 -1.54"}, "end of the exchange": {"energy_over_the_lowest_site_eV": -2.935, "place": "in the place of the atom that it pushed out", "nearest_neighbours_A": "1 Al at 2.52, 1 Al at 2.60, 2 Al at 2.66, 2 Al at 2.76, 2 Zr at 2.79", "height_over_the_clean_slab's_outermost_atom_A": -0.51, "most_displaced_atom_of_the_slab": "Al, by 2.04 Å, with its neighbours 1 W at 2.52 Å", "adatom's_Hirshfeld_moment_muB": 0.0, "change_in_the_work_function_eV": 0.03, "atoms_around_the_adatom_A": "W 0.00 0.00 0.00; Al -0.97 0.56 2.27; Al 1.39 -0.80 -2.04; Al -1.49 -0.76 -2.06; Al -0.09 1.67 -2.06; Al 2.73 -0.02 0.43; Al 1.38 -2.36 0.43; Zr 1.32 2.44 0.31; Zr -1.45 -2.36 0.30; Al -2.88 0.08 0.38; Al -1.51 2.46 0.38; Al 2.77 1.66 -2.02; Al -0.05 -3.22 -2.02; Al -2.89 1.67 -2.07"}, "rearranged structure": {"energy_over_the_lowest_site_eV": -1.596, "nearest_neighbours_A": "1 Al at 2.51, 1 Al at 2.68, 2 Al at 2.75, 2 Zr at 2.86", "height_over_the_clean_slab's_outermost_atom_A": 1.02, "most_displaced_atom_of_the_slab": "Al, by 2.02 Å, with its neighbours 1 Al at 2.57, 1 Al at 2.91, 1 W at 2.93, 1 Al at 2.93, 1 Al at 2.95, 1 Zr at 2.96, 1 Zr at 3.05 Å", "adatom's_Hirshfeld_moment_muB": 0.0, "change_in_the_work_function_eV": 0.02, "atoms_around_the_adatom_A": "W 0.00 0.00 0.00; Al 0.00 1.75 -1.80; Al 0.00 -1.11 -2.44; Al -1.38 -2.34 -0.42; Al 1.38 -2.34 -0.42; Zr 2.54 0.21 -1.29; Zr -2.54 0.21 -1.29; Al -1.46 2.54 0.16; Al 1.46 2.54 0.16; Al 1.42 0.89 -3.79; Al -1.42 0.89 -3.79"}}, "in_the_other_searches": {"PBEsol": {"lowest site": {"place": "a bridge", "nearest_neighbours_A": "1 Al at 2.46, 1 Zr at 2.47", "size_of_the_adatom's_moment_muB": 0.0}, "saddle of the easiest hop": {"nearest_neighbours_A": "1 Al at 2.41, 1 Al at 2.51, 1 Zr at 2.68", "size_of_the_adatom's_moment_muB": 0.0}}, "RPBE": {"lowest site": {"place": "a bridge", "nearest_neighbours_A": "1 Al at 2.49, 1 Zr at 2.52", "size_of_the_adatom's_moment_muB": 0.0}, "saddle of the easiest hop": {"nearest_neighbours_A": "1 Al at 2.45, 1 Al at 2.57, 1 Zr at 2.72", "size_of_the_adatom's_moment_muB": 1.25}}}, "clean_surface": {"work_function_eV": {"r²SCAN+rVV10": 4.25, "PBEsol": 4.19, "RPBE": 3.99}, "top_layer's_d_band_centre_from_the_Fermi_level_eV": {"r²SCAN+rVV10": {"Zr": 1.21}}}, "free_atom": {"moment_muB": {"r²SCAN+rVV10": 6.0, "PBEsol": 6.0, "RPBE": 6.0}, "note": "Each is that method's lowest state, while the real atom has 4 unpaired electrons (by ASE's table)."}, "notes_on_the_results": {"doubts": ["In r²SCAN+rVV10 another search's lowest site relaxed into a rearranged structure, 1.60 eV under its own. So its barriers are those of a metastable adatom.", "The search in r²SCAN+rVV10 ended with a site or path that DFT hadn't converged and that might change a barrier.", "In r²SCAN+rVV10 the routes are those of an earlier round of the search. The last round's corrected potential lost one of them, or put its site or top at a point that DFT hadn't converged, within 0.1 eV.", "RPBE converged on a lower minimum than the one given, which the search's last paths don't include, so it may have missed a lower site.", "The search met a structure in which the atom has gone beneath the surface, or displaced or reacted with its atoms, and which is 1.60 eV lower in r²SCAN+rVV10, 1.34 eV lower in PBEsol and 1.20 eV lower in RPBE. So any barriers are those of a metastable adatom, and the barrier to that structure, which wasn't calculated, may be lower.", "At the rearranged structure an atom far from the adatom has moved by 1.7 Å, so its energy probably depends on the cell's size.", "The methods give the adatom unlike spins at its lowest site, with 1.3 μB in r²SCAN+rVV10, 0.0 μB in PBEsol and 0.0 μB in RPBE."]}, "run_times": ["r²SCAN+rVV10 relaxation of a bulk metal in the DFT code (1 atoms): 7 s on 8 vCPUs (AMD EPYC).", "r²SCAN+rVV10 relaxation of a clean slab (64 atoms): 116 s on 16 vCPUs (AMD EPYC).", "search for sites and paths on the learned potential PET-MAD-S v1.6.0 (65 atoms): 944 s on 8 vCPUs (AMD EPYC).", "r²SCAN+rVV10 single points that steer the search in the DFT code, 13 runs (65 atoms): 11 to 20 s each on one H100.", "search for sites and paths on the learned potential PET-OMAD-S v1.0.0, corrected to the DFT points so far, 16 runs (65 atoms): 311 to 555 s each on 8 vCPUs (AMD EPYC, Intel Xeon).", "r²SCAN+rVV10 points that settle a minimum, and its search for lower states, in the DFT code, 7 runs (65 atoms): 29 to 84 s each on one H100.", "r²SCAN+rVV10 points that settle a saddle, and its search for lower states, in the DFT code, 14 runs (65 atoms): 29 to 87 s each on one H100.", "r²SCAN+rVV10 single point of a clean slab, with the search for lower states, in the DFT code (64 atoms): 241 s on 16 vCPUs (AMD EPYC 9755).", "r²SCAN+rVV10 states of a free atom in the DFT code (1 atoms): 31 s on 8 vCPUs (AMD EPYC).", "PBEsol relaxation of a bulk metal in the DFT code (1 atoms): 5 s on 8 vCPUs (AMD EPYC).", "PBEsol relaxation of a clean slab, 2 runs (64 atoms): 22 to 112 s each on 16 vCPUs (AMD EPYC 9755, Intel Xeon).", "PBEsol single point of a clean slab, with the search for lower states, in the DFT code (64 atoms): 100 s on 16 vCPUs (Intel Xeon).", "PBEsol states of a free atom in the DFT code (1 atoms): 13 s on 8 vCPUs (AMD EPYC).", "PBEsol points that settle a minimum, and its search for lower states, in the DFT code, 3 runs (65 atoms): 22 to 65 s each on one H100.", "PBEsol points that settle a saddle, and its search for lower states, in the DFT code, 5 runs (65 atoms): 32 to 37 s each on one H100.", "PBEsol single points that steer the search in the DFT code, 10 runs (65 atoms): 9 to 19 s each on one H100.", "RPBE relaxation of a bulk metal in the DFT code (1 atoms): 6 s on 8 vCPUs (AMD EPYC).", "RPBE relaxation of a clean slab, 2 runs (64 atoms): 22 to 154 s each on 16 vCPUs (Intel Xeon, Intel Xeon 6975P-C).", "RPBE single point of a clean slab, with the search for lower states, in the DFT code (64 atoms): 187 s on 16 vCPUs (AMD EPYC 9755).", "RPBE states of a free atom in the DFT code (1 atoms): 13 s on 8 vCPUs (AMD EPYC).", "RPBE points that settle a minimum, and its search for lower states, in the DFT code, 4 runs (65 atoms): 23 to 55 s each on one H100.", "RPBE points that settle a saddle, and its search for lower states, in the DFT code, 3 runs (65 atoms): 32 to 51 s each on one H100.", "RPBE single points that steer the search in the DFT code, 9 runs (65 atoms): 10 to 19 s each on one H100."]}